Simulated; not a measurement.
{"formula": "PbSe", "space_group": "Fm-3m", "property": "relaxed structure and ground state", "method": {"name": "rVV10", "program": "VASP 6.6.1", "in_general": "The crystal is relaxed with density functional theory in VASP, a plane-wave PAW code, using rVV10, a nonlocal van der Waals functional, with spin. DFT starts from a learned potential's guess (PET-MAD or PET-OMat) where that lies near the starting structure, and from the starting structure too where the guess goes far. A few collinear magnetic orders are tried wherever a moment survives, and the relaxation keeps the starting symmetry unless such an order lowers it. All this is at 0 K, for perfectly ordered crystals, without zero-point energy, spin–orbit coupling or a Hubbard U. VASP gives the energies, forces and stresses, and our own optimiser moves the atoms and the cell, with the stress corrected for the finite cutoff.", "caveats": ["Spin–orbit coupling, which is left out, may narrow or close this gap. In our tests on 186 insulators with lead, pooled over methods from PBE and r²SCAN to hybrids and G₀W₀, it took 0.3 eV off the gap in the median, and up to 1.4."]}, "structure": {"cell": {"a": 6.251}, "sites": [["Pb", "4a", 0, 0, 0], ["Se", "4b", 0.5, 0.5, 0.5]], "relaxed_in": "rVV10", "starting_structure": "a measured one from the Crystallography Open Database", "before_relaxation": {"space_group": "Fm-3m", "cell": {"a": 6.121}, "sites": [["Pb", "4a", 0, 0, 0], ["Se", "4b", 0.5, 0.5, 0.5]]}}, "values": {"volume_Å3_per_atom": 30.53, "density_g_per_cm3": 7.78, "formation_energy_eV_per_atom": -0.572, "band_gap_eV": 0.37, "least_direct_gap_eV": 0.37, "magnetic_order": "none"}, "measured": ["Measured at 298 K: a = 6.121 Å (Noda et al., Acta Crystallographica C, 1987; COD 9011360). The relaxed volume is 6.5% larger."], "notes_on_the_results": {"notes": ["Relaxed PbSe: space group Fm-3m, 2 atoms in the primitive cell, 30.53 Å³ per atom, 7.78 g/cm³", "Neighbours: Pb has 6 Se at 3.13 Å [PbSe₆ octahedron]. Se has 6 Pb at 3.13 Å.", "Formation energy: −0.572 eV per atom, from fcc Pb (space group Fm-3m) and trigonal Se (space group P3_121).", "Magnetism: no moments survive from a start with parallel spins.", "Band gap (rVV10): 0.37 eV, direct, at L. Spin–orbit coupling, which is left out, may narrow or close this gap. In our tests on 186 insulators with lead, pooled over methods from PBE and r²SCAN to hybrids and G₀W₀, it took 0.3 eV off the gap in the median, and up to 1.4."]}, "run_times": {"this_calculation": ["VASP, rVV10 single point (2 atoms, 4×4×4 k-mesh, spin-polarised, light settings): 11 s on 16 vCPUs (AMD EPYC).", "The learned potential PET-OMat, finite-difference Hessian to precondition DFT's relaxation, 2 runs (2 atoms): 8 s each on 4 vCPUs.", "VASP, rVV10 relaxation, 2 runs (2 atoms, 3 steps): 21 s (6×6×6 k-mesh) and 29 s (7×7×7 k-mesh) on 16 vCPUs (AMD EPYC).", "VASP, rVV10 single point with band energies (2 atoms, 7×7×7 k-mesh, bands at 79 k-points): 21 s on 16 vCPUs (AMD EPYC).", "Together these used 23 vCPU-minutes."]}}